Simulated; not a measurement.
{"material": "amorphous SiO₂/largely crystalline HfO₂ with an oxide layer of 50% Ge and 50% Zr", "family": "dipole layers between amorphous silica and largely crystalline hafnia", "design": {"dopant": "Ge", "codopant": "Zr", "share": 50}, "added_cations_1e14_per_cm2": {"Ge": 3.63, "Zr": 3.63}, "method": "Learned potentials made this structure. NEP89 quenched the two films, and PET-MAD relaxed them, and then, with every mass set to 25 u, melted the middle of the stack at 5000 K, held it at 3200 K for 4.5 ps, cooled it to 1400 K in 9 ps and then to 100 K, and relaxed it. r²SCAN at 500 eV (PAW, Γ point, dipole correction) then relaxed it for up to 12 steps, towards 0.12 eV/Å. Atoms tagged 0 stayed where the potentials put them, and those tagged 2 moved as one body. The undoped stacks' and crystalline oxides' values were calculated beforehand in the DFT code, with the same PAW files. A threshold shift is the vacuum step of a blank, which is the same stack with a layer of HfO₂, less this stack's.", "check_against_measurements": "This method missed its check: for six elements, differences between mean shifts were 0.32 V off, where 0.25 was allowed and predicting no change gives 0.44. That supports a large change's direction, and not its size. The other quantities are unchecked. No measured shift was compared for Ge. No measured shift was compared for Zr.", "limits": "There is no silicon channel, gate metal or fixed charge, and the layer was put at the interface by hand. The potentials have no explicit long-range electrostatics. PET-MAD's energies favour large dipoles more than r²SCAN's do, so it probably exaggerates differences between layers. The slab's free faces can set its gap. The melt's height is fixed by an assumed volume for each oxide, which the added thickness mostly repeats.", "note": "This is one small glass. Its step scatters from glass to glass by 0.6 to 1.2 V, depending on the layer, so only the mean of many is a prediction. A state's shares are as the DFT code divides it among the atoms, and another division would give other shares.", "zero_of_the_shifts": "The blank only adds HfO₂ to HfO₂, which should shift nothing, yet its vacuum step lies 0.26 ± 0.05 V from that of the stack with no layer, for an unknown cause. So the zero of these shifts is unsure by about that much, and those from the blank were mostly more negative than the measured ones. This layer's mean shift is negative from the blank and positive from the stack with no layer, so the calculation doesn't show which way it moves a threshold.", "threshold_shift_of_all_cells_V": {"mean": -0.046, "standard_error": 0.062, "cells": 127, "mean_from_the_stack_with_no_layer": 0.218}, "r2SCAN": {"vacuum_step_hafnia_less_silica_eV": -2.057, "slab_gap_eV": 3.851, "highest_filled_state_shares": {"O": 0.95, "Si": 0.02, "Hf": 0.01, "Ge": 0.0, "Zr": 0.01}, "lowest_empty_state_shares": {"O": 0.39, "Si": 0.0, "Hf": 0.59, "Ge": 0.0, "Zr": 0.02}, "threshold_shift_V": 1.283, "largest_force_left_eV_per_angstrom": 0.104, "dopants": {"Ge": {"effective_coordination_number": 4.18, "oxygen_bond_angstrom": 1.771, "share_of_its_oxygens_on_Si": 0.4, "share_of_its_oxygens_on_Hf": 0.53}, "Zr": {"effective_coordination_number": 5.17, "oxygen_bond_angstrom": 2.061, "share_of_its_oxygens_on_Si": 0.28, "share_of_its_oxygens_on_Hf": 0.67}}, "Si_O_Si_bridges": 42, "oxygens_on_one_Si": 12, "O_O_bonds": 0}, "structure_from_the_learned_potentials": {"cell_angstrom": [10.5, 10.5, 29.0], "elements": "O O O O O O Si O O O O Si O Si O O O O O O Si Si O O O Si O O Si Si O O Si O O O Si Si O O O Si O Si O Si O O O O O Si Si Si O O Si Si O Si O Si O Si O O O Si O O O Si O O O Hf O O O Hf Hf Hf O O O Hf Hf O O O O O O O O O O O Hf O O Hf O Hf O Hf O O Hf Hf O O Hf O O Hf Hf Hf O O O O O Hf Hf Hf O O O O O O Hf O O O Hf Hf O O Hf Hf O O Ge O O O Zr O Ge O Zr O Zr Ge O Ge O O O O O O Zr O O O", "tags": "100011010110110101000100011010111101001101001011100110001101101100100010121122221211212212122221111112212112212121122112222121111212211211122212111111111111111111111111", "positions_angstrom": [[9.976, 1.866, 12.1], [0.661, 9.747, 8.159], [6.392, 0.08, 5.895], [7.056, 6.276, 7.784], [7.307, 1.573, 12.752], [6.624, 4.3, 9.599], [3.548, 4.322, 8.406], [3.105, 6.901, 11.772], [1.014, 5.761, 5.537], [1.727, 9.379, 10.772], [5.215, 8.164, 13.14], [2.032, 4.522, 5.836], [8.779, 8.377, 12.587], [6.188, 9.109, 9.848], [0.21, 8.219, 6.041], [8.825, 2.098, 9.513], [8.786, 9.761, 6.884], [3.623, 5.535, 9.444], [6.623, 9.384, 8.309], [3.448, 2.837, 9.054], [7.683, 5.137, 8.715], [4.449, 9.575, 13.482], [4.848, 4.446, 7.437], [6.923, 8.059, 5.959], [3.56, 4.6, 5.184], [10.181, 6.485, 9.536], [5.37, 5.425, 11.55], [0.083, 6.417, 7.948], [1.534, 10.305, 9.443], [8.781, 2.547, 7.909], [7.389, 8.271, 10.487], [6.913, 7.464, 15.094], [0.036, 1.23, 13.538], [4.975, 0.468, 12.91], [0.452, 0.403, 5.781], [4.269, 6.683, 15.29], [10.4, 6.648, 6.338], [6.131, 1.59, 6.462], [0.801, 5.797, 10.489], [9.941, 7.981, 10.106], [1.228, 3.154, 5.387], [7.655, 3.059, 13.449], [7.602, 1.926, 7.021], [0.953, 1.858, 6.348], [9.443, 0.897, 14.791], [5.069, 4.354, 5.83], [8.762, 5.741, 9.75], [4.906, 8.088, 9.991], [5.484, 2.624, 11.28], [2.431, 1.623, 6.957], [10.278, 2.245, 7.402], [9.75, 1.261, 10.595], [5.999, 1.171, 11.85], [3.51, 1.493, 8.149], [5.62, 2.829, 5.51], [5.017, 1.381, 7.615], [8.83, 8.732, 11.028], [6.221, 4.098, 11.159], [8.871, 6.285, 5.852], [5.385, 7.7, 14.742], [0.737, 1.126, 9.941], [7.275, 6.494, 6.193], [9.506, 5.865, 14.561], [1.522, 9.201, 12.39], [2.263, 4.556, 7.448], [8.531, 4.134, 7.777], [6.072, 0.058, 10.642], [10.399, 9.663, 6.714], [6.222, 5.468, 5.438], [3.064, 0.186, 8.958], [1.392, 4.958, 13.181], [7.186, 9.444, 6.774], [10.091, 8.609, 15.53], [4.009, 10.284, 23.804], [2.346, 2.348, 18.207], [5.135, 10.316, 17.013], [9.246, 2.637, 21.803], [7.505, 7.844, 23.759], [7.511, 10.286, 23.807], [5.756, 3.885, 23.387], [5.659, 2.204, 19.65], [7.508, 1.226, 22.282], [5.879, 2.435, 17.712], [6.541, 3.342, 14.614], [4.007, 2.591, 23.754], [9.039, 7.906, 19.664], [4.012, 6.471, 22.281], [9.258, 0.107, 21.993], [5.246, 8.417, 17.832], [4.006, 5.034, 23.812], [1.114, 9.145, 19.296], [2.252, 2.631, 21.801], [0.512, 5.03, 23.816], [9.253, 7.885, 21.801], [5.76, 0.108, 21.989], [4.411, 3.943, 19.848], [7.148, 10.464, 17.013], [7.476, 9.27, 19.806], [2.283, 0.327, 19.314], [7.396, 6.665, 20.017], [9.788, 7.176, 17.929], [5.761, 9.136, 23.379], [5.754, 2.634, 21.798], [2.361, 3.425, 19.831], [7.506, 5.035, 23.816], [5.772, 5.338, 19.338], [1.264, 2.05, 14.255], [0.502, 2.588, 23.757], [9.255, 3.885, 23.391], [5.459, 8.746, 19.739], [5.76, 5.355, 21.997], [3.75, 1.527, 20.234], [7.508, 6.474, 22.286], [4.32, 6.744, 20.072], [5.524, 0.203, 19.036], [2.262, 9.133, 23.379], [0.512, 6.468, 22.284], [0.231, 4.345, 14.68], [3.523, 9.244, 19.96], [2.268, 7.88, 21.794], [7.501, 2.592, 23.759], [4.015, 7.841, 23.752], [9.26, 5.358, 22.004], [2.341, 7.54, 19.589], [4.008, 1.222, 22.279], [0.248, 5.405, 18.185], [0.451, 6.706, 20.127], [8.942, 1.661, 17.907], [3.259, 3.832, 16.0], [0.517, 7.839, 23.751], [7.66, 1.368, 19.995], [2.26, 5.353, 21.994], [9.259, 9.137, 23.384], [0.31, 3.002, 16.393], [2.128, 7.585, 17.514], [0.51, 10.28, 23.81], [0.444, 8.854, 17.236], [9.031, 3.075, 19.516], [0.765, 1.38, 20.178], [2.256, 0.105, 21.99], [0.507, 1.22, 22.284], [2.258, 3.884, 23.387], [3.092, 0.063, 17.436], [5.761, 7.883, 21.794], [9.875, 1.512, 16.389], [0.884, 7.738, 12.732], [9.038, 4.466, 18.138], [0.505, 10.265, 13.021], [2.38, 1.81, 16.24], [7.454, 4.098, 12.203], [7.92, 0.12, 18.578], [4.831, 9.314, 15.127], [5.267, 3.34, 16.115], [9.123, 3.298, 14.065], [3.14, 5.794, 16.725], [1.515, 6.238, 12.036], [4.354, 1.495, 15.761], [4.367, 6.544, 10.654], [7.086, 3.851, 19.784], [2.373, 5.324, 18.738], [0.725, 0.41, 16.808], [5.144, 5.157, 17.451], [9.062, 10.306, 10.74], [1.125, 5.416, 16.309], [8.827, 7.64, 14.408], [2.887, 9.474, 13.218], [9.365, 9.57, 18.411], [0.389, 3.981, 19.768]]}, "structure_after_r2SCAN": {"cell_angstrom": [10.5, 10.5, 29.0], "elements": "O O O O O O Si O O O O Si O Si O O O O O O Si Si O O O Si O O Si Si O O Si O O O Si Si O O O Si O Si O Si O O O O O Si Si Si O O Si Si O Si O Si O Si O O O Si O O O Si O O O Hf O O O Hf Hf Hf O O O Hf Hf O O O O O O O O O O O Hf O O Hf O Hf O Hf O O Hf Hf O O Hf O O Hf Hf Hf O O O O O Hf Hf Hf O O O O O O Hf O O O Hf Hf O O Hf Hf O O Ge O O O Zr O Ge O Zr O Zr Ge O Ge O O O O O O Zr O O O", "tags": "100011010110110101000100011010111101001101001011100110001101101100100010121122221211212212122221111112212112212121122112222121111212211211122212111111111111111111111111", "positions_angstrom": [[9.887, 1.852, 11.999], [0.661, 9.747, 8.159], [6.392, 0.08, 5.895], [7.056, 6.276, 7.784], [7.245, 1.514, 12.648], [6.576, 4.3, 9.524], [3.548, 4.322, 8.406], [3.116, 6.855, 11.767], [1.014, 5.761, 5.537], [1.747, 9.28, 10.682], [5.188, 8.204, 12.882], [2.032, 4.522, 5.836], [8.739, 8.455, 12.49], [6.14, 9.088, 9.812], [0.21, 8.219, 6.041], [8.805, 2.111, 9.489], [8.786, 9.761, 6.884], [3.627, 5.516, 9.461], [6.623, 9.384, 8.309], [3.448, 2.837, 9.054], [7.683, 5.137, 8.715], [4.38, 9.578, 13.284], [4.848, 4.446, 7.437], [6.923, 8.059, 5.959], [3.56, 4.6, 5.184], [10.162, 6.466, 9.513], [5.434, 5.453, 11.527], [0.083, 6.417, 7.948], [1.544, 10.282, 9.419], [8.781, 2.547, 7.909], [7.328, 8.226, 10.446], [6.85, 7.435, 14.87], [-0.024, 1.149, 13.37], [4.835, 0.502, 12.747], [0.452, 0.403, 5.781], [4.188, 6.69, 14.958], [10.4, 6.648, 6.338], [6.131, 1.59, 6.462], [0.81, 5.766, 10.41], [9.912, 7.964, 10.062], [1.228, 3.154, 5.387], [7.637, 3.01, 13.285], [7.602, 1.926, 7.021], [0.953, 1.858, 6.348], [9.398, 0.822, 14.61], [5.069, 4.354, 5.83], [8.749, 5.722, 9.768], [4.849, 8.083, 9.926], [5.439, 2.648, 11.211], [2.431, 1.623, 6.957], [10.278, 2.245, 7.402], [9.724, 1.227, 10.506], [5.928, 1.178, 11.742], [3.51, 1.493, 8.149], [5.62, 2.829, 5.51], [5.017, 1.381, 7.615], [8.776, 8.732, 10.92], [6.214, 4.096, 11.081], [8.871, 6.285, 5.852], [5.341, 7.696, 14.475], [0.742, 1.091, 9.939], [7.275, 6.494, 6.193], [9.45, 5.818, 14.222], [1.477, 9.12, 12.282], [2.263, 4.556, 7.448], [8.531, 4.134, 7.777], [6.021, 0.047, 10.567], [10.399, 9.663, 6.714], [6.222, 5.468, 5.438], [3.064, 0.186, 8.958], [1.423, 4.85, 13.019], [7.186, 9.444, 6.774], [10.12, 8.616, 15.212], [3.92, 10.339, 23.451], [2.298, 2.38, 17.894], [5.07, 10.375, 16.71], [9.156, 2.692, 21.45], [7.416, 7.899, 23.406], [7.422, 10.342, 23.454], [5.667, 3.94, 23.034], [5.572, 2.255, 19.311], [7.419, 1.281, 21.929], [5.809, 2.489, 17.391], [6.467, 3.394, 14.355], [3.918, 2.646, 23.401], [8.957, 7.962, 19.313], [3.922, 6.526, 21.928], [9.169, 0.162, 21.64], [5.193, 8.454, 17.526], [3.917, 5.089, 23.459], [1.034, 9.171, 18.977], [2.162, 2.686, 21.449], [0.422, 5.086, 23.464], [9.164, 7.94, 21.448], [5.671, 0.163, 21.637], [4.335, 3.997, 19.51], [7.076, 10.52, 16.711], [7.403, 9.334, 19.484], [2.193, 0.37, 18.978], [7.311, 6.726, 19.671], [9.716, 7.225, 17.589], [5.672, 9.191, 23.026], [5.665, 2.689, 21.446], [2.289, 3.478, 19.487], [7.417, 5.091, 23.463], [5.686, 5.393, 18.996], [1.223, 1.954, 14.059], [0.412, 2.644, 23.404], [9.166, 3.941, 23.038], [5.383, 8.809, 19.416], [5.671, 5.41, 21.644], [3.658, 1.578, 19.895], [7.419, 6.529, 21.934], [4.24, 6.789, 19.732], [5.424, 0.254, 18.724], [2.173, 9.188, 23.026], [0.423, 6.523, 21.931], [0.174, 4.329, 14.461], [3.437, 9.29, 19.63], [2.178, 7.935, 21.442], [7.412, 2.648, 23.406], [3.926, 7.897, 23.399], [9.171, 5.414, 21.651], [2.273, 7.585, 19.255], [3.919, 1.277, 21.926], [0.157, 5.45, 17.888], [0.361, 6.745, 19.784], [8.867, 1.712, 17.622], [3.152, 3.854, 15.686], [0.428, 7.894, 23.398], [7.564, 1.423, 19.671], [2.171, 5.408, 21.641], [9.17, 9.192, 23.031], [0.289, 3.023, 16.166], [2.089, 7.625, 17.19], [0.42, 10.335, 23.457], [0.413, 8.889, 16.922], [8.944, 3.136, 19.191], [0.664, 1.41, 19.834], [2.167, 0.16, 21.638], [0.418, 1.276, 21.931], [2.168, 3.94, 23.034], [3.024, 0.069, 17.113], [5.672, 7.938, 21.442], [9.837, 1.549, 16.148], [0.847, 7.66, 12.637], [8.956, 4.509, 17.795], [0.432, 10.209, 12.803], [2.328, 1.816, 15.936], [7.523, 4.024, 12.017], [7.859, 0.17, 18.264], [4.81, 9.297, 14.896], [5.17, 3.396, 15.806], [9.059, 3.216, 13.992], [3.044, 5.823, 16.39], [1.525, 6.182, 11.944], [4.307, 1.526, 15.462], [4.383, 6.544, 10.645], [6.997, 3.909, 19.441], [2.288, 5.36, 18.409], [0.674, 0.45, 16.606], [5.033, 5.196, 17.121], [8.994, 10.293, 10.583], [1.024, 5.471, 16.015], [8.786, 7.604, 14.225], [2.804, 9.431, 13.16], [9.288, 9.609, 18.067], [0.304, 4.019, 19.449]]}, "run_times": ["melt and quench of 2 cells with the learned potential PET-MAD, 64 runs (168 atoms): 2,109 to 6,136 s each on 4 vCPUs (AMD EPYC, Intel Xeon).", "r²SCAN relaxation, 128 runs (168 atoms): 109 to 1,569 s each on 16 vCPUs (AMD EPYC, Intel Xeon).", "HSE06 single point, 4 runs (168 atoms): 424 to 1,477 s each on 16 vCPUs (AMD EPYC, Intel Xeon)."]}